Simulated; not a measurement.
{"material": "amorphous Ge₂₄As₁₀Sb₈Te₅₈", "nominal_atomic_percent": {"As": 10.0, "Ge": 24.0, "Sb": 8.0, "Te": 58.0}, "how_its_cells_were_made": "A learned potential (a NEP) cooled 6 melts of about 100 atoms (starting temperature 1200 K) at 0.7 K/ps, under 0.3 GPa, and another, PET-MAD, annealed them. VASP, in r²SCAN+rVV10 without spin, then relaxed each glass's atoms and volume at 0 K. The melts were cooled under a load, which was chosen to bring six trial glasses near their measured densities. So fast a quench leaves more disorder than a real glass has, and the composition may really crystallise or unmix.", "cell": "Number 2 of 6. One cell's values scatter about the glass's.", "atoms_in_the_cell": {"As": 10, "Ge": 24, "Sb": 8, "Te": 58}, "structure": {"method": "A learned potential's quench, last relaxed in r²SCAN+rVV10 by our DFT code.", "cubic_cell_side_angstrom": 14.87, "positions_angstrom": {"As": [[10.95, 13.06, 1.51], [3.64, 9.84, 11.01], [9.83, 0.95, 13.3], [12.06, 1.2, 9.12], [13.18, 6.3, 11.84], [9.47, 6.07, 12.18], [10.52, 14.39, 5.86], [9.26, 1.6, 6.07], [0.31, 3.48, 6.4], [8.63, 14.84, 11.34]], "Ge": [[5.89, 4.04, 6.77], [14.35, 10.77, 13.52], [12.86, 13.8, 0.03], [4.43, 1.41, 1.07], [2.59, 4.55, 11.74], [13.74, 7.18, 3.12], [12.79, 0.39, 6.71], [0.88, 1.63, 13.91], [7.9, 1.09, 1.63], [7.55, 8.37, 10.03], [1.12, 1.88, 9.32], [7.71, 0.55, 7.7], [1.72, 8.45, 11.74], [6.3, 12.24, 10.38], [11.05, 14.74, 3.41], [11.03, 8.55, 5.61], [6.06, 2.99, 12.43], [6.5, 11.88, 2.34], [8.65, 5.91, 7.22], [2.79, 7.91, 4.37], [3.2, 10.31, 3.77], [4.88, 8.17, 0.8], [10.27, 2.54, 8.17], [13.93, 6.99, 14.12]], "Sb": [[11.41, 11.0, 8.01], [7.02, 9.36, 13.58], [4.62, 12.67, 6.49], [4.97, 14.86, 4.41], [1.83, 11.68, 10.1], [14.81, 10.62, 6.19], [2.55, 0.16, 12.19], [13.99, 2.13, 2.97]], "Te": [[0.24, 3.81, 12.54], [8.33, 3.07, 14.07], [14.18, 9.57, 2.23], [5.41, 0.65, 13.64], [3.97, 13.84, 1.83], [3.53, 2.71, 10.15], [12.46, 9.09, 0.09], [6.88, 8.08, 2.74], [11.47, 4.38, 12.46], [11.21, 8.07, 11.69], [14.28, 9.55, 11.1], [8.74, 10.08, 2.14], [2.4, 3.15, 0.85], [2.35, 6.52, 10.08], [0.03, 0.07, 10.81], [1.76, 12.63, 13.57], [3.92, 13.62, 9.57], [8.68, 8.46, 6.7], [0.33, 13.29, 1.08], [10.26, 2.18, 2.51], [5.33, 1.53, 7.17], [12.72, 8.46, 7.63], [14.38, 3.88, 8.91], [4.83, 11.23, 12.9], [9.48, 7.12, 14.59], [0.45, 6.99, 5.21], [12.76, 3.06, 5.42], [5.67, 10.62, 4.72], [3.52, 4.73, 6.07], [9.03, 13.68, 14.72], [5.89, 7.38, 11.99], [1.37, 1.08, 6.84], [1.58, 7.67, 14.19], [3.5, 10.42, 1.23], [5.95, 2.84, 2.65], [8.76, 10.36, 11.53], [1.83, 2.15, 3.64], [7.68, 5.65, 1.24], [7.58, 13.99, 3.82], [4.2, 7.35, 6.51], [13.74, 12.62, 7.96], [7.34, 12.73, 7.72], [12.5, 12.52, 12.7], [11.23, 6.81, 3.73], [8.09, 2.14, 9.95], [4.27, 4.65, 13.78], [6.66, 5.49, 8.85], [10.9, 5.09, 8.24], [7.8, 4.64, 5.1], [1.8, 12.32, 4.68], [3.61, 6.43, 2.42], [13.1, 1.5, 14.47], [2.03, 9.86, 7.92], [13.95, 5.31, 1.29], [10.49, 14.01, 9.63], [13.66, 14.3, 3.71], [5.86, 10.07, 8.73], [10.96, 11.14, 5.2]]}}, "density": {"method": "The volume that VASP's r²SCAN+rVV10 gave after the learned potential's quench.", "known_error": "It was about 4% under the measured density in 32 chalcogenide glasses and films.", "g_per_cm3": 5.49}, "thermal_conductivity": {"method": "Calculated by the harmonic theory of Allen and Feldman, in r²SCAN+rVV10 without spin, by our plane-wave PAW DFT code. That relaxed the cell's atoms again at its volume, to 0.003 eV/Å, and found its force constants by perturbation theory, at 300 eV and Γ. They were interpolated to 4×4×4 wavevectors. The long-ranged forces of the Born charges are left out in this cell, and the levels there are smeared by 0.05 eV. A mode's diffusivity sums its couplings to the others by the heat flux, and we gave that sum's delta function a Gaussian's standard deviation of 0.29 meV, which is four spacings of the lower half of the modes. The modes have Bose–Einstein statistics, and the structure is frozen at every temperature. Anharmonicity, the long free paths of sound waves, any electrons' heat and a film's interfaces are left out.", "known_error": "It usually reads low, and it failed its check on changes. For about 35 chalcogenide glasses and films at room temperature, it gave a median of about 0.75 of the measured value, and 0.6 to 1.15 for eight in ten. Most bulk selenides read about 0.7, as did Ge₂Sb₂Te₅, the best-measured film, while one laboratory's films and two Te-rich glasses mostly read high. It followed the changes among bulk Ge–Ga–Se glasses, but among like tellurides it did worse than assuming none. Other temperatures are unchecked, and many such glasses soften or crystallise below 600 K.", "at_300_k_w_per_m_k": 0.132, "along_x_y_and_z_at_300_k_w_per_m_k": [0.131, 0.124, 0.141], "by_temperature_w_per_m_k": {"100 K": 0.125, "150 K": 0.129, "200 K": 0.131, "250 K": 0.132, "300 K": 0.132, "400 K": 0.133, "500 K": 0.133, "600 K": 0.133}, "notes_on_the_results": {"cautions": ["Its response to a field was very uneven, or off by over 10% by the program's estimate, so it was run again without the field."]}}, "run_times": ["r²SCAN+rVV10 relaxation, perturbation theory with a field and Allen–Feldman sums in our DFT code (100 atoms): 2,724 s on 16 vCPUs (AMD EPYC).", "r²SCAN+rVV10 relaxation, perturbation theory and Allen–Feldman sums in our DFT code (100 atoms): 2,306 s on 16 vCPUs (AMD EPYC)."]}